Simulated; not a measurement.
{"formula": "Ti3B4", "space_group": "Immm", "property": "lattice thermal conductivity", "of": {"temperature_K": 300}, "method": {"name": "the phonons' Boltzmann equation with three-phonon, four-phonon and isotope scattering but none by electrons, and wave-like tunnelling between branches, on forces from r²SCAN", "program": "The DFT code, phono3py 4.13 and FourPhonon 1.3, with our own scripts for the force constants", "known_error": "In our test on six metals, against the lattice's part in published calculations that have the electrons' scattering, three came within 15% and three were about 2 to 4 times too high, and four carbides and nitrides that we checked for their high values were 4 to 9 times too high."}, "notes": ["The conductivity is a mean over directions, for the perfect lattice as it is at 0 K, whether or not that survives to this temperature.", "The force constants were fitted to the forces in 148 randomly displaced supercells, without the long-range forces of Born charges, which need a gap.", "In r²SCAN the crystal has no gap, or one of under 0.1 eV. Heat that electrons carry, which is most of a good metal's, is left out, and so is their scattering of phonons. In our test, InAs, InSb and black phosphorus, whose calculated gaps are under 0.1 eV, came within 13% of their measured conductivities. Cu, TiC and θ-TaN came within 15% of the lattice's part in published calculations that have that scattering, but W was 4 times as high. Al was about 2 to 3.5 times as high as published even without it.", "The strongest bonds set the cubic forces' share, which says little of a loosely held atom.", "The carriers' medians are weighted by the heat that each mode carries, and that of the free path needn't be the product of the other two. These medians follow whichever modes still carry the heat, so more scattering can raise them.", "Branches are counted from the lowest at each wavevector.", "The phonons' mesh has 1,530 wavevectors, and a listed mode's share of the heat is that of all its equivalent wavevectors together. The modes nearest Γ also stand for the longer waves that the mesh misses, so their shares, and those of the lowest frequencies, depend on the mesh.", "The grains' walls are taken to scatter every phonon.", "The heat capacity and the diffusivity too are the vibrations' alone.", "The supercells' electrons are smeared by 0.2 eV, which weakens any anomaly that comes from the Fermi surface.", "Wavevectors q are in the reciprocal axes of the conventional cell."], "caution": "Some of these results are doubtful; see the notes after them.", "structure": {"cell": {"a": 3.032, "b": 3.258, "c": 13.72}, "sites": [["Ti", "2a", 0, 0, 0], ["Ti", "4j", 0.5, 0, 0.1852], ["B", "4i", 0, 0, 0.4356], ["B", "4j", 0.5, 0, 0.3682]], "relaxed_in": "r²SCAN", "starting_structure": "a calculated one from the Materials Project"}, "values": {"conductivity_W_per_m_K": 93, "conductivity_by_axis_W_per_m_K": {"a": 110, "b": 96, "c": 76}, "isotopically_pure_conductivity_W_per_m_K": 100, "conductivity_in_100_nm_grains_W_per_m_K": 27, "lattice_thermal_diffusivity_mm2_per_s": 33, "isochoric_heat_capacity_MJ_per_m3_K": 2.8, "heat_carriers": {"median_free_path_nm": 400, "median_speed_km_per_s": 6.5, "median_lifetime_ps": 60, "percent_of_heat_capacity_that_carries_half_the_heat": 0.88}, "frequency_below_which_heat_is_carried_cm-1": {"50%": 134, "90%": 232}, "percent_of_heat_by_frequency_cm-1": {"0 to 100": 21, "100 to 150": 37, "150 to 200": 24, "200 to 250": 11, "250 to 300": 4, "over 300": 3}, "percent_of_heat_by_branch": {"1": 33, "2": 27, "3": 33, "4": 2, "5": 2, "6": 1, "7 to 21": 3}, "modes_that_carry_the_most_heat": [{"branch": 3, "at": "q = (1/17, 1/15, 1/3)", "equivalent_wavevectors": 8, "frequency_cm-1": 131, "speed_km_per_s": 10.0, "lifetime_ps": 68, "percent_of_heat": 3.2}, {"branch": 3, "at": "q = (0, 1/15, 0)", "equivalent_wavevectors": 2, "frequency_cm-1": 65, "speed_km_per_s": 9.5, "lifetime_ps": 200, "percent_of_heat": 2.7}, {"branch": 3, "at": "q = (1/17, 1/15, 0)", "equivalent_wavevectors": 4, "frequency_cm-1": 102, "speed_km_per_s": 11, "lifetime_ps": 89, "percent_of_heat": 2.5}, {"branch": 3, "at": "q = (1/17, 0, 0)", "equivalent_wavevectors": 2, "frequency_cm-1": 74, "speed_km_per_s": 11, "lifetime_ps": 140, "percent_of_heat": 2.5}, {"branch": 3, "at": "q = (1/17, 0, 1/3)", "equivalent_wavevectors": 4, "frequency_cm-1": 110, "speed_km_per_s": 10, "lifetime_ps": 81, "percent_of_heat": 2.3}, {"branch": 3, "at": "q = (0, 1/15, 1/3)", "equivalent_wavevectors": 4, "frequency_cm-1": 111, "speed_km_per_s": 10, "lifetime_ps": 76, "percent_of_heat": 2.1}, {"branch": 1, "at": "q = (1/17, 1/15, 1/3)", "equivalent_wavevectors": 8, "frequency_cm-1": 80, "speed_km_per_s": 6.4, "lifetime_ps": 87, "percent_of_heat": 1.7}, {"branch": 3, "at": "q = (0, 0, 1/3)", "equivalent_wavevectors": 2, "frequency_cm-1": 86, "speed_km_per_s": 10, "lifetime_ps": 79, "percent_of_heat": 1.5}], "heat_capacity_weighted_anharmonic_linewidth_percent_of_frequency": 0.34, "cubic_forces_at_classical_thermal_displacements_percent_of_harmonic": 12, "four_phonon_percent_of_heat_carrying_phonons_scattering": 1, "tunnelling_percent_of_conductivity": 0}, "ground_state": {"method": "r²SCAN", "program": "dft", "energy_above_hull_meV_per_atom": 0, "magnetic_order": "none"}, "notes_on_the_results": {"notes": ["Its phonons live so long that scattering by electrons, which is left out, may well dominate. So the conductivity may be several times too high, and fall too fast with temperature.", "The conductivity would be 1% higher without four-phonon scattering, and 1% higher in the relaxation-time approximation.", "Our own correction for the longest sound waves, which phono3py's mesh samples poorly, gives 12% of the conductivity.", "A separate calculation of its harmonic spectrum, by frozen waves, found no imaginary mode at its own wavevectors."]}, "run_times": {"this_property": ["Drawing of randomly displaced supercells: 1 s on 4 vCPUs (AMD EPYC).", "r²SCAN single point, 140 runs: from 5 s (21 atoms, 96 k-points) to 40 s (35 atoms, 4×4×4 k-mesh) on 16 vCPUs, summing to 38 min.", "r²SCAN single point, 12 runs (21 atoms, 72 k-points): 13 to 38 s each on 4 vCPUs (AMD EPYC), summing to 3.4 min.", "phono3py and FourPhonon, phonon Boltzmann transport with three-phonon scattering and randomly sampled four-phonon processes, after a fit of force constants to given forces (7 atoms, 1,530 three-phonon q-points): 4.7 min on 16 vCPUs (AMD EPYC).", "Together these used 12 vCPU-hours."]}}